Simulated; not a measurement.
{"formula": "Cu3PSe4", "space_group": "Pmn2_1", "property": "Seebeck coefficient against doping and temperature", "of": {"carriers": "electrons"}, "method": {"name": "Boltzmann equation at a constant relaxation time, on r²SCAN's bands with spin–orbit coupling", "program": "The DFT code and BoltzTraP2 26.3.1", "known_error": "In our tests on 18 doped crystals with gaps under 1 eV in r²SCAN, it missed 76 measured coefficients by 24 μV/K in the median, and nine in ten by under 100."}, "notes": ["BoltzTraP2 interpolated the bands from 135 k-points that symmetry leaves distinct, and misses further points near the edges by about 2 meV.", "The undoped values hang on the gap, and the coefficient above all on the assumption that electrons and holes have the same relaxation time. At 300 K they hold only for a perfect crystal, since a real one's defects can outnumber so few carriers.", "Each mass is that of one parabolic band with as many electrons and the same conductivity or Seebeck coefficient. Those are of the electrons alone, and count the undoped crystal's own among them.", "The values without an axis are for grains of all orientations side by side.", "While one sign of carrier conducts, the coefficient depends on how the relaxation time changes with energy, and not on its length. The second set of values has scattering in proportion to the density of states, which in doped crystals missed measurements by more, nearly always falling short, and sometimes had the wrong sign.", "Doping only moves the Fermi level in the static crystal's bands, which is crude at 10²¹ per cm³. Phonon drag and polarons are left out, and whether the crystal can be so doped or so heated isn't calculated.", "The remaining notes are on the crystal's structure and ground state.", "r²SCAN puts Cu's and Ag's filled d levels too high, so such a compound's gap is typically 0.6 to 1.1 eV too narrow, and can close."], "caution": "Some of these results are doubtful; see the notes after them.", "values": {"net_doping_per_cm3": [1e+18, 1e+19, 1e+20, 1e+21], "seebeck_coefficient_microvolt_per_K": {"300 K": [-244, -151, -98, -50], "600 K": [-287, -306, -188, -89], "900 K": [-121, -218, -249, -117]}, "seebeck_coefficient_with_scattering_by_density_of_states_microvolt_per_K": {"300 K": [-141, 4, 28, -5], "600 K": [-241, -114, 21, 10], "900 K": [-173, -158, -44, 18]}, "seebeck_coefficient_by_axis_microvolt_per_K": {"a": {"300 K": [-254, -167, -110, -58], "600 K": [-297, -332, -208, -103], "900 K": [-171, -261, -272, -131]}, "b": {"300 K": [-236, -136, -75, -28], "600 K": [-274, -265, -142, -52], "900 K": [-66, -161, -195, -74]}, "c": {"300 K": [-238, -142, -99, -41], "600 K": [-280, -298, -185, -76], "900 K": [-69, -180, -239, -104]}}, "conductivity_over_relaxation_time_1e18_per_ohm_m_s": {"300 K": [0.2, 1.3, 6.6, 33], "600 K": [0.17, 0.76, 5.3, 30], "900 K": [0.81, 0.97, 4.1, 27]}, "conductivity_over_relaxation_time_by_axis_1e18_per_ohm_m_s": {"a": {"300 K": [0.24, 1.6, 9.9, 62], "600 K": [0.24, 1.1, 8.4, 58], "900 K": [1.3, 1.5, 7.0, 52]}, "b": {"300 K": [0.2, 1.2, 5.2, 13], "600 K": [0.14, 0.62, 3.7, 12], "900 K": [0.55, 0.65, 2.5, 11]}, "c": {"300 K": [0.16, 0.96, 4.6, 24], "600 K": [0.13, 0.56, 3.8, 21], "900 K": [0.62, 0.72, 2.9, 18]}}, "undoped_seebeck_coefficient_microvolt_per_K": {"300 K": -370, "600 K": -183, "900 K": -107}, "undoped_seebeck_coefficient_with_scattering_by_density_of_states_microvolt_per_K": {"300 K": -519, "600 K": -262, "900 K": -174}, "undoped_seebeck_coefficient_by_axis_microvolt_per_K": {"a": {"300 K": -250, "600 K": -183, "900 K": -157}, "b": {"300 K": -478, "600 K": -189, "900 K": -53}, "c": {"300 K": -453, "600 K": -176, "900 K": -53}}, "undoped_conductivity_over_relaxation_time_1e18_per_ohm_m_s": {"300 K": 0.0023, "600 K": 0.13, "900 K": 0.8}, "undoped_conductivity_over_relaxation_time_by_axis_1e18_per_ohm_m_s": {"a": {"300 K": 0.003, "600 K": 0.2, "900 K": 1.2}, "b": {"300 K": 0.0021, "600 K": 0.11, "900 K": 0.55}, "c": {"300 K": 0.0017, "600 K": 0.099, "900 K": 0.61}}, "undoped_carriers_of_each_sign_per_cm3": {"300 K": 8400000000000000.0, "600 K": 1.2e+18, "900 K": 1.1e+19}, "fermi_level_above_the_conduction_band_bottom_eV": {"300 K": [0.01, 0.09, 0.19, 0.36], "600 K": [-0.09, 0.01, 0.14, 0.34], "900 K": [-0.1, -0.07, 0.07, 0.31]}, "conductivity_mass_in_electron_masses": {"300 K": [0.14, 0.22, 0.43, 0.85], "600 K": [0.35, 0.38, 0.53, 0.92], "900 K": [0.6, 0.61, 0.69, 1.0]}, "seebeck_mass_in_electron_masses": {"300 K": [0.14, 0.28, 0.76, 1.7], "600 K": [0.48, 0.56, 0.93, 1.6], "900 K": [0.93, 0.95, 1.1, 1.5]}, "highest_power_factor_over_relaxation_time_1e10_W_per_m_K2_s": {"300 K": 8.9, "600 K": 26, "900 K": 39}, "doping_at_that_power_factor_per_cm3": {"300 K": 6e+20, "600 K": 6e+20, "900 K": 6e+20}, "seebeck_coefficient_at_that_power_factor_microvolt_per_K": {"300 K": -62, "600 K": -110, "900 K": -146}, "with_a_coefficient_of_at_least_100_microvolt_per_K": {"highest_power_factor_over_relaxation_time_1e10_W_per_m_K2_s": {"300 K": 6.3}, "doping_at_that_power_factor_per_cm3": {"300 K": 9e+19}, "seebeck_coefficient_at_that_power_factor_microvolt_per_K": {"300 K": -100}}, "gap_of_these_bands_eV": 0.31}, "structure": {"cell": {"a": 7.675, "b": 6.668, "c": 6.377}, "sites": [["Cu", "2a", 0, 0.1539, 0], ["Cu", "4b", 0.2465, 0.3242, 0.4897], ["P", "2a", 0, 0.8275, 0.4989], ["Se", "2a", 0, 0.1453, 0.623], ["Se", "2a", 0, 0.8214, 0.1423], ["Se", "4b", 0.2427, 0.6639, 0.6168]], "relaxed_in": "r²SCAN", "starting_structure": "a measured one from the Crystallography Open Database"}, "ground_state": {"method": "r²SCAN", "program": "dft", "energy_above_hull_meV_per_atom": 0, "magnetic_order": "none"}, "notes_on_the_results": {"notes": ["The undoped crystal's own electrons and holes change the coefficient by 10 μV/K or more up to 10¹⁸ per cm³ at 600 K and up to 10¹⁹ at 900 K, and the second set's often at heavier doping and lower temperature too. Those values hang on the gap, and on giving electrons and holes the same relaxation time. r²SCAN usually makes a gap too narrow. HSE06 gives these bands a gap of 1.02 eV.", "The bands have a gap of 0.31 eV, against a gap of 0.34 eV without spin–orbit coupling.", "Within 0.3 eV of their bottom, the conduction bands have minima at Γ (one valley), at a point near k = (0, 0, 0.38) (2 valleys, 0.12 eV higher) and at the zone-boundary point k = (0, 0, 0.5) (one valley, with one spin, 0.18 eV higher). Here k is in the reciprocal axes of the conventional cell. Valleys with a barrier of under 15 meV between them count as one. Where the coupling parts the spins, a valley that is named for a point may lie beside it.", "The highest power factor is sought among the dopings of 10¹⁷ to 10²¹ per cm³ that give the coefficient the carriers' own sign, and leave the Fermi level within 0.5 eV of the gap. At 300 K its coefficient is under 100 μV/K in size, so the carriers' own conduction of heat would leave a poor thermoelectric."]}, "run_times": {"this_property": ["r²SCAN+SOC single point with band energies, 4 runs (16 atoms, 72 k-points): from 36 s (bands at 9 k-points) to 1.8 min (bands at 98 k-points) on 16 vCPUs (AMD EPYC), summing to 4.3 min.", "BoltzTraP2, band interpolation and Boltzmann transport (16 atoms, 18 bands, 135 irreducible k-points): 12 s on 4 vCPUs (AMD EPYC).", "BoltzTraP2, band interpolation and search for valleys (16 atoms, 18 bands, 135 irreducible k-points): 9 s on 4 vCPUs (AMD EPYC).", "Together these used 70 vCPU-minutes."]}}